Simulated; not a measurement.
{"kind": "the pinning of a ferroelectric domain wall by a point defect", "material": "HfO₂", "phase": "the polar orthorhombic phase (Pca2₁), with its long axis a, its polar and spacer layers of oxygen stacked along b, and its polar axis c. Its non-polar parent is taken as the cubic fluorite", "condition": "on its own relaxed lattice", "wall": "180° wall on (100), with the tetragonal pattern kept and the polar layers in register", "domains": "B is A under the operation (−a,b,−c) about a cation's site of the cubic fluorite. The tetragonal pattern is the oxygen columns' alternating shift along a.", "route": "As the wall moves, each oxygen stays within its own tetrahedron of cations.", "defect": "a vacancy of O, with a charge of +2", "site": "at (0.25, 0.75, 0.25) of the non-polar parent's cell. The oxygen's site has 3 cation neighbours in A and 3 in B", "method": "Plane-wave PAW DFT at 0 K, with no applied field and no zero-point energy, in our DFT code, whose builds are named with the runs below. The main method is r²SCAN+rVV10, on whose forces the structures were relaxed. The periodic cell has 192 sites and two walls, and is 42 Å long. Its vectors are held at the clean cell's, midway through a step. The defect repeats every 7.1 Å along the wall, one to 51 Å², and every energy is for that area. A uniform background balances its charge, with no correction. Its images make a charged sheet, whose field can attract a wall that is more polarisable than a domain. One wall was put at 6 places, 2.6 Å apart. At each, the defect began on its own site, wherever the switching had carried that, and its diffusion wasn't searched. Deep in a domain the defect lies 10.5 Å or more from either wall. Each time DFT relaxed it, the learned potential PET-MAD then relaxed 11 shaken copies, and DFT tried the lowest other forms that it found, and those from the wall's other places, if any. PET-MAD also relaxed up to 22 starts each time with one nearby oxygen moved by about 1 Å. DFT tried up to three low forms from those, and any like forms from the other places, short of a hop, which lowered none of the structures. Switching carries the defect along, and a wall that leaves it behind wasn't calculated. A wall's stated distance leaves out any slide or lean of under a fifth of a step. At its lowest place, the host's moves and any empty site count from a clean cell whose wall lies only about there, which can shift them by 0.1 Å or more. A climbing elastic band joins each place to the next. It began on the clean wall's path, and on another too where PET-MAD found a lower one from other orders of the moving rows. The values in r²SCAN, PBEsol, LDA and HSE06 are single points on the main method's structures, stretched to each one's own lattice, which tend to agree better than separate relaxations would. Our DFT code's energies are on a shifted 2×2×1 k-mesh, at a cutoff of 540 eV (510 in HSE06). Its search for lower electronic states was on for each of those points, which were closed shells, without spin.", "numerical_checks": "For 55 cases in AlN, GaN and ZnO, a cell of 1.5 or 2 times the area, with longer columns, changed 54 bindings by 0.012 eV on average (7% of their mean size, and 0.15 eV at most, though some under 0.04 eV rose by half or more), and one by 0.22 eV, or 46% (GaN's N vacancy with a charge of +3, which took another form in the wider cell). But the barrier through the defect, less the clean wall's, fell in 46 of the 47 that have one, on average by about 100% of its mean size, and in nine enough to change its sign. For three defects in PbTiO₃, at 2.25 times the area, those two changes were 27% and 87%. For six at HfO₂'s Pbca wall, at twice the area, they were 7% and 104%, and for a charged vacancy the second changed sign. At another of HfO₂'s (010) walls three bindings fell by 8 to 38%, most for a charged vacancy that had held the wall partway through a step. So barriers, and such bindings, hold only for the cell that is named. Other walls of fluorites, and the niobates, hadn't been compared so. In 16 cases VASP's bindings on the same structures differed by 4% on average. Three times as many shaken copies changed none of 15 defects in AlN, HfO₂ and PbTiO₃ by over 1 meV, but shakes can miss a lower form altogether. Only fluorites can have had such starts, and the method says if they did. ", "series": ["The 180° wall on (100), with the tetragonal pattern kept and the polar layers in register, moving so that each oxygen stays within its own tetrahedron of cations, in HfO₂, on its own relaxed lattice, with a defect at (0.25, 0.75, 0.25) of the non-polar parent's cell, in a supercell of 192 sites, changing the defect", "The 180° wall on (100), with the tetragonal pattern kept and the polar layers in register, moving so that each oxygen stays within its own tetrahedron of cations, with a vacancy of O, with a charge of +2, at (0.25, 0.75, 0.25) of the non-polar parent's cell, in a supercell of 192 sites, changing the crystal"], "lab_check": "No measured wall energy, barrier or binding energy was found for HfO₂ or ZrO₂, so these values are unchecked. Of the first twelve 180° walls calculated in Hf₀.₅Zr₀.₅O₂, the main method's lowest is the one that is locally Pbca, which is the one that has been imaged (PMC8814215). That is a weak test, since earlier calculations agree. A preprint's line scans find more La at two of HfO₂'s walls than in the domains (arXiv:2603.15041), and our mark, set beforehand, was that La paired with a vacancy binds by over 0.05 eV at more than half of the walls. It does so at four of the six that were calculated, one of them by only 0.07 eV, and the other two give no binding, since the vacancy hops. That too is weak, as it tests only a sign, and our rule for telling a hop was settled after those runs.", "doubts": ["A free wall's step shifts one domain by 0.7 Å against the other. The fixed cell hinders that, which favours places midway through a step.", "Some of these results are doubtful; see the notes after them."], "frame": "The wall lies in the xy plane, with the domain A above it and B below, and a step moves it upwards, so that B grows. From the non-polar parent, A's cations are shifted against its anions towards +x, and B's towards −x, and at a 90° wall both towards +z as well. A row is a line of atoms along x.", "meanings": "The binding energy is how far the lowest of the wall's places lies below the defect deep in the domain that it prefers. It's about zero or negative for a defect that repels the wall. It's counted from the named site, and another may be far lower even in a domain. The highest climb is the largest rise from any place to a later one as the wall passes, where steps beyond those calculated are taken to have the clean barrier.", "binding_energy_eV": {"r²SCAN+rVV10": 0.691, "r²SCAN": 0.584, "PBEsol": 0.565, "LDA": 0.649, "HSE06": 0.523}, "energy_deep_in_B_less_that_deep_in_A_eV": {"r²SCAN+rVV10": -0.007, "r²SCAN": -0.008, "PBEsol": -0.007, "LDA": -0.006, "HSE06": -0.008}, "clean_wall's_barrier_eV": {"r²SCAN+rVV10": 0.308, "r²SCAN": 0.321, "PBEsol": 0.321, "LDA": 0.316, "HSE06": 0.337}, "highest_climb_to_pass_the_defect_upwards_and_downwards_eV": {"r²SCAN+rVV10": [1.0, 1.007], "r²SCAN": [0.905, 0.914], "PBEsol": [0.886, 0.893], "LDA": [0.965, 0.972], "HSE06": [0.86, 0.869]}, "agreement": "The methods agree on the sign of the defect's binding energy to the wall, and span 24% of the largest value. The methods agree on the sign of the highest climb to pass the defect, in the harder direction, less the clean wall's barrier, and span 24% of the largest value.", "as_the_wall_passes": {"states": ["defect deep in A", "wall 5.3 Å below the defect", "top of band 1", "wall 0.4 Å below the defect", "top of band 2", "wall 0.9 Å above the defect", "top of band 3", "wall 4.0 Å above the defect, in a changed form", "top of band 4", "wall 7.8 Å above the defect", "defect deep in B"], "energies_eV": {"r²SCAN+rVV10": [0.0, -0.017, 0.104, -0.586, -0.578, -0.699, -0.276, -0.543, -0.048, -0.104, -0.007], "r²SCAN": [0.0, -0.005, 0.186, -0.477, -0.462, -0.592, -0.202, -0.45, 0.014, -0.086, -0.008], "PBEsol": [0.0, -0.007, 0.153, -0.473, -0.461, -0.572, -0.199, -0.444, -0.015, -0.092, -0.007], "LDA": [0.0, -0.024, 0.06, -0.569, -0.559, -0.656, -0.257, -0.527, -0.095, -0.115, -0.006], "HSE06": [0.0, -0.008, 0.189, -0.415, -0.393, -0.531, -0.187, -0.422, -0.026, -0.094, -0.008]}}, "in_r²SCAN+rVV10": {"clean_wall_energy_mJ_per_m2": 276, "single_domain": {"lattice_Å": {"a": 5.231, "b": 5.018, "c": 5.043}, "change_of_polarisation_as_the_wall_passes_by_Berry_phases_µC_per_cm2": 108.0}, "deep_in_A": {"a vacancy of O": {"distances_of_the_nearest_counter_ions_from_the_empty_site_Å": [2.21, 2.27, 2.35, 3.23]}, "furthest_move_of_a_host_atom": "O, by 0.44 Å"}, "deep_in_B": {"a vacancy of O": {"distances_of_the_nearest_counter_ions_from_the_empty_site_Å": [2.21, 2.27, 2.35, 3.24]}, "furthest_move_of_a_host_atom": "O, by 0.44 Å"}, "at_the_lowest_of_the_wall's_places": {"a vacancy of O": {"distances_of_the_nearest_counter_ions_from_the_empty_site_Å": [2.15, 2.21, 2.37, 2.94]}, "furthest_move_of_a_host_atom": "O, by 0.55 Å"}}, "from_the_last_filled_level_to_the_first_empty_one_on_the_k-mesh_deep_in_A_deep_in_B_and_at_the_lowest_place_eV": {"about": "The charged sheet bends the bands across this cell, which can narrow these by 1 eV or more, and in a squat cell its images can widen them. So they're neither the crystal's gap nor a lone defect's level.", "r²SCAN+rVV10": [2.46, 2.44, 3.03], "HSE06": [3.4, 3.38, 3.97], "with_the_walls_and_no_defect": {"r²SCAN+rVV10": 4.85, "HSE06": 6.02}}, "structure_in_r²SCAN+rVV10": {"about": "The atoms within 3.9 Å of the defect at the lowest of the wall's places, in Å from it.", "atoms": ["O -0.288 2.025 -0.513", "Hf 0.902 -1.671 1.006", "O 1.695 0.110 1.340", "Hf -1.685 1.102 0.900", "O -0.628 -0.304 2.199", "O 0.264 -0.622 -2.248", "Hf 1.081 1.129 -1.777", "O -2.247 0.022 -0.829", "O -0.307 -2.626 -0.461", "O 2.675 0.072 -1.028", "Hf -1.551 -1.574 -1.940", "O -0.311 2.281 2.067", "O 2.217 2.471 -0.425", "O 2.235 -2.522 -0.301", "O -0.289 -2.832 2.106", "Hf 1.037 0.982 3.253", "Hf 0.929 3.369 0.855", "O -3.226 -0.006 1.632", "Hf 3.470 0.991 0.769", "O -2.809 2.496 -0.301", "O -2.827 -2.547 -0.425", "O -0.242 2.110 -3.191"]}, "notes_on_the_results": {"doubts": ["In 1 of the 7 relaxed structures, which are marked below, a host atom lies over 1 Å from its place in the clean cell, so the defect has changed its form there. Any value that rests on them includes that change, which in so narrow a cell can take in a whole layer of oxygen. Such a layer can be half reversed, so the wall's stated distances are then only nominal, a lower form at one place may have been refused as another's, and one step's barrier isn't like for like with other defects'.", "From 4 of its places all or part of the flat wall leant or moved, as it relaxed or in the search for lower forms.", "The clean barrier in this cell is 12% below that of the same wall in its narrowest cell, for equal areas.", "At its lowest place the wall is partway through a step. Holding it there costs more for a larger area, so the binding depends on the defects' spacing.", "Band 4 has a well on its way. Between its images the highest climbs, upwards and downwards, are 0.49 and 0.13 eV in r²SCAN+rVV10, while the other values count only its top and its ends."]}, "run_times": ["r²SCAN+rVV10 relaxation of the unit cell in our DFT code, with starts or steps proposed by the learned potential PET-MAD, and its Berry phases (12 atoms): 73 s on 8 vCPUs (AMD EPYC).", "r²SCAN+rVV10 relaxations and elastic bands of a clean wall in our DFT code, with starts or steps proposed by the learned potential PET-MAD (96 atoms): 3,454 s on 8 vCPUs (AMD EPYC).", "r²SCAN+rVV10 single points in our DFT code, with a search for lower electronic states (96 atoms): 697 s on 8 vCPUs (AMD EPYC).", "r²SCAN+rVV10 relaxations and elastic bands of the clean wall in the defect's cell, in our DFT code, with starts or steps proposed by the learned potential PET-MAD (192 atoms): 2,606 s on 32 vCPUs (AMD EPYC).", "r²SCAN+rVV10 relaxations of the defect with the wall at one place, in our DFT code, with starts or steps proposed by the learned potential PET-MAD, 8 runs (191 atoms): 443 to 590 s each on 16 vCPUs (AMD EPYC).", "r²SCAN+rVV10 relaxations in our DFT code, where the defect's forms at the wall's places differed, from each other's, 2 runs (191 atoms): 2,016 to 2,854 s each on 16 vCPUs (AMD EPYC).", "a search by the learned potential PET-MAD for forms of the defect with one anion moved far, and r²SCAN+rVV10 relaxations in our DFT code of any low ones, 8 runs (191 atoms): 212 to 759 s each on 16 vCPUs (Intel Xeon).", "r²SCAN+rVV10 elastic bands of one step of the wall, in our DFT code, with starts or steps proposed by the learned potential PET-MAD, 4 runs (191 atoms): 1,088 to 3,695 s each on 16 vCPUs (AMD EPYC).", "r²SCAN+rVV10 single points in our DFT code, with a search for lower electronic states, 2 runs (191 to 192 atoms): 1,169 to 2,512 s each on 16 vCPUs (AMD EPYC).", "r²SCAN relaxation of the unit cell in our DFT code, with starts or steps proposed by the learned potential PET-MAD, and its Berry phases (12 atoms): 61 s on 8 vCPUs (AMD EPYC).", "r²SCAN single points in our DFT code, with a search for lower electronic states, 2 runs (191 to 192 atoms): 1,146 to 1,790 s each on 16 vCPUs (AMD EPYC).", "PBEsol relaxation of the unit cell in our DFT code, with starts or steps proposed by the learned potential PET-MAD, and its Berry phases (12 atoms): 63 s on 8 vCPUs (AMD EPYC).", "PBEsol single points in our DFT code, with a search for lower electronic states, 2 runs (191 to 192 atoms): 296 to 487 s each on 16 vCPUs (AMD EPYC).", "LDA relaxation of the unit cell in our DFT code, with starts or steps proposed by the learned potential PET-MAD, and its Berry phases (12 atoms): 55 s on 8 vCPUs (AMD EPYC).", "LDA single points in our DFT code, with a search for lower electronic states, 2 runs (191 to 192 atoms): 282 to 569 s each on 16 vCPUs (AMD EPYC).", "HSE06 relaxation of the unit cell in our DFT code, with starts or steps proposed by the learned potential PET-MAD (12 atoms): 63 s on 8 vCPUs (AMD EPYC).", "HSE06 single points in our DFT code, with a search for lower electronic states (192 atoms): 195 s on one H100.", "HSE06 single points in our DFT code, with a search for lower electronic states (191 atoms): 283 s on one H200."]}